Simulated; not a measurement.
{"formula": "Ta", "space_group": "P4_2/mnm", "property": "electric field gradients and quadrupole couplings", "method": {"name": "r²SCAN", "program": "dft", "known_error": "In our tests on 74 crystals, 83 quadrupole couplings of various elements lay typically 10% from the measured ones, and within 25% four times in five, though small ones can be far off."}, "notes": ["The gradients are for atoms at rest. Vzz is the tensor's principal value of largest size. A coupling is the size of eQVzz/h, for the isotope's tabulated quadrupole moment Q (Stone, IAEA, INDC(NDS)-0833, 2021). A site's number counts its element's sites in the structure's order.", "Spin–orbit coupling is left out, which can move the gradients at and beside Ta. In our tests it moved some heavy elements' by next to nothing, and Bi's in Bi₂Se₃ by over half."], "structure": {"cell": {"a": 10.214, "c": 5.301}, "sites": [["Ta", "2a", 0, 0, 0], ["Ta", "4f", 0.3949, 0.3949, 0], ["Ta", "8i", 0.0675, 0.7392, 0], ["Ta", "8i", 0.1282, 0.4654, 0], ["Ta", "8j", 0.181, 0.181, 0.2508]], "relaxed_in": "r²SCAN", "starting_structure": "a calculated one from the Materials Project"}, "values": {"sites": {"Ta1": {"Vzz_1e21_V_per_m2": 14.7, "asymmetry": 0.65, "Vzz_axis": "at right angles to c", "isotope": "181Ta", "quadrupole_coupling_size_MHz": 1128, "highest_NQR_line_MHz": 231}, "Ta2": {"Vzz_1e21_V_per_m2": -10.1, "asymmetry": 0.04, "Vzz_axis": "along c", "isotope": "181Ta", "quadrupole_coupling_size_MHz": 776, "highest_NQR_line_MHz": 166}, "Ta3": {"Vzz_1e21_V_per_m2": 9.55, "asymmetry": 0.16, "Vzz_axis": "at right angles to c", "isotope": "181Ta", "quadrupole_coupling_size_MHz": 732, "highest_NQR_line_MHz": 157}, "Ta4": {"Vzz_1e21_V_per_m2": 15.0, "asymmetry": 0.47, "Vzz_axis": "at right angles to c (towards a neighbouring Ta)", "isotope": "181Ta", "quadrupole_coupling_size_MHz": 1150, "highest_NQR_line_MHz": 241}, "Ta5": {"Vzz_1e21_V_per_m2": 20.2, "asymmetry": 0.17, "Vzz_axis": "at 17° to its shortest bond (to Ta)", "isotope": "181Ta", "quadrupole_coupling_size_MHz": 1550, "highest_NQR_line_MHz": 331}}}, "ground_state": {"method": "r²SCAN", "program": "dft", "energy_above_hull_meV_per_atom": 0, "magnetic_order": "none"}, "notes_on_the_results": {"notes": ["By Löwdin's projections, Ta1's d orbitals hold 4.17 electrons, and dxy + dx²−y² − (dxz + dyz)/2 − dz² is −0.04, with z along the axis of Vzz; Ta4's d orbitals hold 4.07 electrons, and dxy + dx²−y² − (dxz + dyz)/2 − dz² is −0.10, with z along the axis of Vzz; Ta5's d orbitals hold 4.10 electrons, and dxy + dx²−y² − (dxz + dyz)/2 − dz² is −0.12, with z along the axis of Vzz. These counts move charge from anions to cations, so they compare only between sites with like neighbours, and to about 0.03 electron. A positive imbalance makes Vzz more positive, but uneven p orbitals, which aren't counted, often outweigh it."]}, "run_times": {"this_property": ["r²SCAN single point with electric field gradients, 2 runs (30 atoms): 16 s (90 k-points) and 27 s (180 k-points) on 16 vCPUs.", "r²SCAN single point (30 atoms, 160 k-points): 23 s on 16 vCPUs (AMD EPYC).", "Together these used 18 vCPU-minutes."]}}